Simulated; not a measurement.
{"formula": "Pd3VTe8", "space_group": "C2/m", "property": "altermagnetism and spin splitting", "method": {"name": "r²SCAN+rVV10", "program": "dft", "known_error": "Its classing of a given order agreed with a second analysis for all 137 antiferromagnets in our tests, so it is as sure as the calculated order and structure."}, "notes": ["In the calculated order, spins are opposed in all of the V–V pairs at 6.74 Å and in none at 8.01 Å. The real crystal's pattern can be another.", "The values leave out spin–orbit coupling.", "The remaining notes are on the crystal's structure and ground state.", "r²SCAN+rVV10 can give a metal moments that are too large, or that the real one lacks, and can choose the wrong order."], "values": {"is_altermagnet": false, "largest_spin_moment_within_a_sphere_μB": 2.01}, "structure": {"cell": {"a": 10.808, "b": 8.044, "c": 8.786, "beta": 128.01}, "sites": [["Pd", "2a", 0, 0, 0], ["Pd", "4f", 0.25, 0.25, 0.5], ["V", "2b", 0, 0.5, 0], ["Te", "4i", 0.2045, 0, 0.6639], ["Te", "4i", 0.2942, 0, 0.3341], ["Te", "8j", 0.053, 0.2501, 0.8366]], "relaxed_in": "r²SCAN+rVV10", "starting_structure": "a calculated one from the Alexandria database"}, "ground_state": {"method": "r²SCAN+rVV10", "program": "dft", "energy_above_hull_meV_per_atom": 51, "magnetic_order": "antiferromagnetic"}, "notes_on_the_results": {"notes": ["It isn't an altermagnet, since a translation takes one spin's atoms to the other's, which makes the two spins' bands the same at every k-point. None of the orders that were searched is one."]}}